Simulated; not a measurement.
{"material": "amorphous SiO₂/largely crystalline HfO₂ with an oxide layer of 75% Sn and 25% Al", "family": "dipole layers between amorphous silica and largely crystalline hafnia", "design": {"dopant": "Sn", "codopant": "Al", "share": 25}, "added_cations_1e14_per_cm2": {"Al": 1.81, "Sn": 5.44}, "method": "Learned potentials made this structure. NEP89 quenched the two films, and PET-MAD relaxed them, and then, with every mass set to 25 u, melted the middle of the stack at 5000 K, held it at 3200 K for 4.5 ps, cooled it to 1400 K in 9 ps and then to 100 K, and relaxed it. r²SCAN at 500 eV (PAW, Γ point, dipole correction) then relaxed it for up to 12 steps, towards 0.12 eV/Å. Atoms tagged 0 stayed where the potentials put them, and those tagged 2 moved as one body. The undoped stacks' and crystalline oxides' values were calculated beforehand in the DFT code, with the same PAW files. A threshold shift is the vacuum step of a blank, which is the same stack with a layer of HfO₂, less this stack's.", "check_against_measurements": "This method missed its check: for six elements, differences between mean shifts were 0.32 V off, where 0.25 was allowed and predicting no change gives 0.44. That supports a large change's direction, and not its size. The other quantities are unchecked. Measured with Al alone, in other stacks: +40 mV for each 10¹⁴/cm² (Suarez-Segovia et al., IEEE Electron Device Letters), and +0.12 V for 0.56 nm of its oxide (Zheng et al., IEEE Transactions on Electron Devices, 2022). No measured shift was compared for Sn.", "limits": "There is no silicon channel, gate metal or fixed charge, and the layer was put at the interface by hand. The potentials have no explicit long-range electrostatics. PET-MAD's energies favour large dipoles more than r²SCAN's do, so it probably exaggerates differences between layers. The slab's free faces can set its gap. The melt's height is fixed by an assumed volume for each oxide, which the added thickness mostly repeats.", "note": "This is one small glass. Its step scatters from glass to glass by 0.6 to 1.2 V, depending on the layer, so only the mean of many is a prediction. A state's shares are as the DFT code divides it among the atoms, and another division would give other shares.", "zero_of_the_shifts": "The blank only adds HfO₂ to HfO₂, which should shift nothing, yet its vacuum step lies 0.26 ± 0.05 V from that of the stack with no layer, for an unknown cause. So the zero of these shifts is unsure by about that much, and those from the blank were mostly more negative than the measured ones.", "threshold_shift_of_all_cells_V": {"mean": 0.015, "standard_error": 0.067, "cells": 117, "mean_from_the_stack_with_no_layer": 0.282}, "r2SCAN": {"vacuum_step_hafnia_less_silica_eV": -0.453, "slab_gap_eV": 2.463, "highest_filled_state_shares": {"O": 0.95, "Si": 0.0, "Hf": 0.05, "Sn": 0.0, "Al": 0.0}, "lowest_empty_state_shares": {"O": 0.59, "Si": 0.01, "Hf": 0.04, "Sn": 0.35, "Al": 0.01}, "threshold_shift_V": -1.192, "largest_force_left_eV_per_angstrom": 0.232, "dopants": {"Al": {"effective_coordination_number": 3.59, "oxygen_bond_angstrom": 1.755, "share_of_its_oxygens_on_Si": 0.57, "share_of_its_oxygens_on_Hf": 0.29}, "Sn": {"effective_coordination_number": 4.62, "oxygen_bond_angstrom": 2.007, "share_of_its_oxygens_on_Si": 0.09, "share_of_its_oxygens_on_Hf": 0.78}}, "Si_O_Si_bridges": 44, "oxygens_on_one_Si": 8, "O_O_bonds": 0}, "structure_from_the_learned_potentials": {"cell_angstrom": [10.5, 10.5, 29.0], "elements": "O O O O O O Si Si Si O O O Si O Si Si Si Si O O O O O Si O O O Si O O Si O O O Si O O O Si O O Si O O O O O Si Si O Si O O O O O Si O O Si O Si O Si Si Si O O Si O O O O Hf Hf O Hf Hf O O Hf O O O Hf O O O O O O O Hf O Hf O O O O O Hf Hf O O O Hf Hf Hf O Hf O Hf O O O Hf O Hf O O O O O Hf O O O O O Hf O O Hf O Hf O O O Hf O O Hf Hf O O Sn O Sn O Sn Al O Sn O Sn O O O O O O O Al O O O Sn", "tags": "11001100000011010001100001110101101101101100000100001011100001010101011112222112122221212122212121222122211211112112121221211112221211111111221211111111111111111111111", "positions_angstrom": [[0.193, 8.851, 15.401], [1.948, 1.755, 20.073], [2.245, 6.961, 5.869], [9.739, 0.756, 5.082], [0.599, 1.142, 10.957], [7.168, 10.136, 9.869], [4.377, 3.445, 6.65], [8.325, 4.834, 6.431], [2.793, 5.748, 6.797], [3.972, 4.904, 6.018], [1.731, 2.239, 8.721], [9.006, 8.667, 5.41], [4.801, 0.296, 11.953], [4.148, 9.445, 12.515], [6.05, 4.673, 8.659], [7.639, 0.347, 11.238], [5.438, 9.182, 6.487], [8.047, 7.608, 6.207], [8.058, 1.578, 6.853], [2.212, 3.138, 11.148], [4.094, 7.824, 10.447], [2.16, 9.079, 7.62], [0.265, 2.458, 6.659], [9.608, 6.411, 8.442], [4.755, 3.789, 8.211], [6.894, 3.917, 9.824], [3.086, 7.045, 12.727], [0.114, 10.124, 11.148], [3.973, 8.956, 5.811], [10.404, 3.541, 10.022], [6.451, 1.424, 6.731], [7.999, 1.91, 11.048], [3.125, 5.416, 10.46], [10.213, 9.863, 7.29], [9.97, 4.806, 10.939], [0.771, 5.199, 11.871], [1.187, 9.284, 5.212], [5.54, 6.027, 9.344], [6.644, 3.516, 14.145], [9.506, 5.06, 7.544], [9.514, 6.049, 10.009], [2.333, 4.68, 11.651], [5.422, 9.258, 8.13], [1.712, 4.614, 7.269], [3.032, 2.526, 6.537], [6.487, 8.022, 6.08], [5.645, 2.652, 6.019], [3.994, 6.469, 9.58], [9.346, 2.083, 5.993], [3.34, 6.514, 8.11], [2.411, 8.58, 6.084], [6.914, 4.845, 7.278], [9.026, 10.085, 11.626], [8.411, 7.38, 7.816], [0.448, 9.392, 9.764], [5.776, 0.002, 16.388], [1.115, 2.463, 10.192], [0.404, 7.352, 8.213], [8.251, 6.157, 5.494], [1.647, 2.975, 7.291], [6.047, 0.08, 5.927], [4.275, 7.894, 12.078], [5.942, 1.275, 8.264], [7.438, 3.404, 11.246], [10.173, 9.781, 5.669], [5.742, 10.453, 9.158], [8.738, 3.546, 5.509], [4.669, 0.288, 10.316], [0.667, 8.96, 8.234], [5.76, 7.347, 12.554], [4.07, 1.561, 12.572], [6.419, 0.258, 12.296], [2.054, 6.848, 20.097], [2.047, 4.428, 22.385], [9.044, 4.421, 22.391], [0.295, 0.286, 22.094], [0.3, 7.011, 23.486], [7.46, 2.947, 19.738], [5.494, 9.471, 20.239], [7.298, 5.536, 22.106], [0.293, 8.036, 19.807], [7.298, 0.287, 22.1], [5.55, 5.867, 23.918], [0.28, 3.008, 21.902], [3.796, 1.758, 23.486], [8.994, 4.268, 20.193], [2.045, 0.618, 23.903], [6.54, 7.806, 15.824], [5.544, 3.056, 23.871], [9.075, 6.975, 19.754], [2.055, 8.311, 23.85], [3.814, 8.26, 21.898], [0.292, 1.759, 23.485], [3.121, 7.969, 15.398], [3.805, 7.013, 23.486], [8.833, 0.576, 16.532], [9.051, 8.308, 23.863], [10.269, 3.463, 15.102], [2.051, 5.871, 23.909], [2.039, 3.058, 23.852], [5.551, 9.673, 22.382], [9.039, 5.553, 18.238], [9.047, 0.613, 23.911], [3.8, 0.287, 22.092], [5.555, 8.309, 23.861], [3.7, 2.946, 19.722], [5.527, 10.468, 18.362], [5.55, 4.422, 22.394], [3.99, 1.172, 18.719], [3.88, 7.88, 19.831], [7.056, 1.167, 18.821], [6.871, 6.864, 14.095], [5.542, 0.613, 23.909], [9.205, 9.476, 20.293], [5.211, 8.371, 18.185], [7.294, 1.759, 23.493], [7.7, 9.199, 18.064], [9.046, 9.672, 22.384], [9.11, 1.705, 20.095], [9.053, 5.866, 23.915], [3.804, 3.008, 21.905], [9.046, 6.001, 16.307], [3.802, 5.535, 22.101], [9.095, 0.189, 18.717], [0.537, 6.847, 17.972], [2.747, 9.616, 17.38], [7.33, 4.956, 14.337], [9.038, 3.056, 23.869], [7.292, 3.006, 21.908], [2.049, 9.677, 22.378], [0.287, 9.395, 18.257], [0.297, 5.534, 22.1], [1.509, 8.184, 16.68], [2.008, 4.201, 20.309], [0.249, 2.891, 19.766], [7.15, 6.17, 18.363], [2.131, 9.409, 20.201], [5.384, 6.763, 20.283], [1.998, 5.395, 18.629], [5.596, 3.613, 20.116], [0.294, 8.258, 21.901], [7.303, 7.013, 23.493], [7.042, 7.69, 19.606], [7.304, 8.257, 21.903], [7.631, 2.36, 14.65], [9.893, 8.608, 13.672], [8.001, 8.968, 14.19], [7.471, 9.625, 16.039], [4.824, 6.155, 14.927], [8.893, 2.532, 16.164], [4.244, 3.111, 13.226], [8.662, 4.345, 11.782], [10.151, 5.415, 14.844], [3.156, 4.477, 13.048], [1.944, 0.303, 18.709], [3.39, 4.064, 18.165], [5.148, 3.307, 14.658], [9.219, 6.707, 13.537], [6.301, 3.431, 12.451], [3.222, 6.874, 17.83], [0.726, 9.309, 12.412], [8.224, 3.493, 17.772], [3.102, 6.448, 14.349], [0.269, 1.461, 18.188], [1.481, 6.097, 15.073], [0.314, 4.292, 18.279], [4.692, 7.397, 16.535]]}, "structure_after_r2SCAN": {"cell_angstrom": [10.5, 10.5, 29.0], "elements": "O O O O O O Si Si Si O O O Si O Si Si Si Si O O O O O Si O O O Si O O Si O O O Si O O O Si O O Si O O O O O Si Si O Si O O O O O Si O O Si O Si O Si Si Si O O Si O O O O Hf Hf O Hf Hf O O Hf O O O Hf O O O O O O O Hf O Hf O O O O O Hf Hf O O O Hf Hf Hf O Hf O Hf O O O Hf O Hf O O O O O Hf O O O O O Hf O O Hf O Hf O O O Hf O O Hf Hf O O Sn O Sn O Sn Al O Sn O Sn O O O O O O O Al O O O Sn", "tags": "11001100000011010001100001110101101101101100000100001011100001010101011112222112122221212122212121222122211211112112121221211112221211111111221211111111111111111111111", "positions_angstrom": [[0.136, 9.293, 15.31], [1.767, 2.318, 19.856], [2.245, 6.961, 5.869], [9.739, 0.756, 5.082], [0.563, 1.196, 10.916], [7.21, 10.164, 9.857], [4.377, 3.445, 6.65], [8.325, 4.834, 6.431], [2.793, 5.748, 6.797], [3.972, 4.904, 6.018], [1.731, 2.239, 8.721], [9.006, 8.667, 5.41], [4.841, 0.351, 11.959], [4.133, 9.518, 12.489], [6.05, 4.673, 8.659], [7.658, 0.384, 11.232], [5.438, 9.182, 6.487], [8.047, 7.608, 6.207], [8.058, 1.578, 6.853], [2.24, 3.138, 11.118], [4.119, 7.85, 10.428], [2.16, 9.079, 7.62], [0.265, 2.458, 6.659], [9.608, 6.411, 8.442], [4.755, 3.789, 8.211], [6.883, 3.942, 9.855], [3.117, 7.122, 12.731], [0.149, 10.171, 11.125], [3.973, 8.956, 5.811], [10.431, 3.601, 9.999], [6.451, 1.424, 6.731], [8.001, 1.95, 11.065], [3.151, 5.435, 10.46], [10.213, 9.863, 7.29], [10.03, 4.848, 10.957], [0.84, 5.203, 11.879], [1.187, 9.284, 5.212], [5.548, 6.043, 9.313], [6.774, 3.74, 14.242], [9.506, 5.06, 7.544], [9.546, 6.076, 10.014], [2.407, 4.66, 11.665], [5.422, 9.258, 8.13], [1.712, 4.614, 7.269], [3.032, 2.526, 6.537], [6.487, 8.022, 6.08], [5.645, 2.652, 6.019], [4.007, 6.482, 9.578], [9.346, 2.083, 5.993], [3.34, 6.514, 8.11], [2.411, 8.58, 6.084], [6.914, 4.845, 7.278], [9.053, 10.123, 11.644], [8.411, 7.38, 7.816], [0.449, 9.418, 9.75], [5.769, 0.502, 16.292], [1.12, 2.508, 10.179], [0.404, 7.352, 8.213], [8.251, 6.157, 5.494], [1.647, 2.975, 7.291], [6.047, 0.08, 5.927], [4.293, 7.968, 12.055], [5.942, 1.275, 8.264], [7.47, 3.461, 11.278], [10.173, 9.781, 5.669], [5.767, 10.452, 9.157], [8.738, 3.546, 5.509], [4.716, 0.31, 10.322], [0.667, 8.96, 8.234], [5.786, 7.483, 12.558], [4.203, 1.655, 12.581], [6.458, 0.253, 12.297], [1.964, 7.4, 20.057], [1.969, 5.001, 22.312], [8.966, 4.994, 22.318], [0.217, 0.859, 22.021], [0.222, 7.584, 23.414], [7.362, 3.494, 19.665], [5.464, 10.037, 20.152], [7.22, 6.11, 22.034], [0.219, 8.602, 19.748], [7.22, 0.861, 22.028], [5.472, 6.44, 23.845], [0.202, 3.581, 21.83], [3.718, 2.331, 23.414], [8.893, 4.833, 20.12], [1.967, 1.191, 23.831], [6.458, 8.248, 15.833], [5.466, 3.629, 23.798], [9.018, 7.507, 19.709], [1.977, 8.884, 23.777], [3.736, 8.833, 21.825], [0.213, 2.332, 23.413], [3.117, 8.457, 15.334], [3.727, 7.586, 23.413], [8.799, 0.905, 16.513], [8.973, 8.881, 23.791], [10.412, 3.892, 15.201], [1.973, 6.444, 23.837], [1.961, 3.631, 23.78], [5.472, 10.246, 22.309], [8.912, 6.122, 18.164], [8.969, 1.186, 23.838], [3.722, 0.861, 22.019], [5.477, 8.882, 23.788], [3.61, 3.514, 19.636], [5.448, 11.033, 18.257], [5.472, 4.995, 22.321], [3.906, 1.732, 18.653], [3.798, 8.435, 19.792], [6.975, 1.726, 18.743], [6.832, 7.152, 14.178], [5.464, 1.186, 23.836], [9.086, 9.994, 20.228], [5.001, 9.0, 18.11], [7.216, 2.332, 23.42], [7.56, 9.712, 18.064], [8.968, 10.245, 22.311], [9.032, 2.248, 20.038], [8.975, 6.439, 23.842], [3.726, 3.582, 21.832], [8.963, 6.534, 16.195], [3.724, 6.108, 22.029], [8.944, 0.72, 18.68], [0.458, 7.471, 17.91], [2.57, 10.331, 17.098], [7.292, 5.258, 14.321], [8.96, 3.629, 23.796], [7.214, 3.579, 21.835], [1.97, 10.25, 22.305], [0.217, 10.034, 18.24], [0.219, 6.107, 22.028], [1.476, 8.738, 16.587], [1.913, 4.744, 20.228], [0.104, 3.507, 19.687], [7.062, 6.792, 18.291], [2.1, 9.981, 20.077], [5.318, 7.332, 20.208], [1.899, 5.971, 18.569], [5.5, 4.158, 20.027], [0.216, 8.832, 21.828], [7.225, 7.586, 23.42], [7.001, 8.278, 19.623], [7.226, 8.83, 21.83], [7.892, 2.74, 14.778], [9.851, 8.848, 13.617], [7.982, 9.192, 14.196], [7.423, 10.037, 15.986], [4.773, 6.527, 15.015], [9.154, 2.902, 16.354], [4.459, 3.197, 13.244], [8.717, 4.378, 11.785], [10.168, 5.79, 14.871], [3.294, 4.46, 12.99], [1.85, 0.864, 18.56], [3.317, 4.665, 18.104], [5.284, 3.44, 14.727], [9.278, 6.95, 13.447], [6.387, 3.518, 12.531], [3.096, 7.473, 17.778], [0.778, 9.388, 12.382], [8.172, 4.044, 17.73], [3.066, 6.889, 14.428], [-0.007, 2.177, 17.928], [1.478, 6.528, 15.147], [0.224, 4.906, 18.198], [4.64, 7.865, 16.54]]}, "run_times": ["melt and quench of 2 cells with the learned potential PET-MAD, 64 runs (167 atoms): 3,048 to 6,376 s each on 4 vCPUs (AMD EPYC, Intel Xeon).", "r²SCAN relaxation, 128 runs (167 atoms): 121 to 1,069 s each on 16 vCPUs (AMD EPYC, Intel Xeon).", "HSE06 single point, 2 runs (167 atoms): 649 to 962 s each on 16 vCPUs (Intel Xeon)."]}